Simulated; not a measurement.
{"material": "RuAl(110) on LiF(110) (rock salt structure)", "family": "metal films on oxides and halides", "design": {"metal": "RuAl(110)", "substrate": "LiF(110)"}, "interface": "RuAl(110) on LiF(110) (rock salt structure)", "metal_structure": "caesium chloride", "model": "A clean film on a clean face, at 0 K. It is strained to a common cell with at least six of its atoms to a layer, and never to a smaller one or a multiple of that, even where the two lattices match, so it usually meets the face at many different sites. The work of adhesion is the work to part them, or twice the metal's surface energy if that is less. The contact angle follows from it by the Young–Dupré equation.", "method": "r²SCAN+rVV10 with PAW at 450 eV, in the DFT code. The learned potential PET-MAD searched for the face's reconstruction and the film's placing, and DFT relaxed the lowest that it found, with the ceramic's lower half held and the film's outer layers rigid. There is no dipole correction. Each material's crystal and surface energy, and an insulator's band edges, were calculated once beforehand, and aren't among this design's timed runs.", "check_against_measurements": {"summary": "The work of adhesion was compared with published wetting, mostly read at second hand (Harding 1970, Ogino 1973, Li 1992, Gladkikh 2015, and others). Nearly all is of liquid drops, whose works were divided by 0.78, the median ratio of the liquids' measured tensions to the calculated surface energies. On 46 pairs, changes were 0.73 J/m² off, against 0.84 for predicting none, but changes of substrate alone were no better than predicting none, and Fe, Co and Ni on silica came out about 1 J/m² too low. So the least change is supported only for a change of metal. A single contact angle, fitted to all pairs, does better, at 0.60. Pairs that reacted in the laboratory were left out, though some are allowed here, such as Ti on MgO. The angle was not scored, and the height and the barrier are unchecked. Three pairs that were found later, on Y₂O₃ and BaTiO₃, were missed by 0.4 to 0.6 J/m², and leave those figures nearly as they are. Only 16 of the listed crystals were compared, so the rest are unchecked, as are films of Sb, Bi and compounds.", "properties": {"work of adhesion": {"bar": "missed, with an error in a change of 0.73 J/m² where at most 0.45 was allowed, and 73% of signs right where 80% were needed", "least_change_taken_as_resolved": "0.8 J/m²"}}, "failed": {"a work of adhesion's change between two substrates": "an error in a change of 0.68 J/m², against a bar of 0.45 and 0.60 for predicting no change"}}, "known_limit": "The work to part is the strained film's, while the metal's surface energy is the unstrained one. The contact angle, the cap on the work of adhesion and any interface energy therefore mix the two, and may be biased where the strain changes the film's area by over 5%, as it does in this cell. The size of that bias wasn't calculated.", "warnings": ["The film is perfectly ordered, and none of its elements is let gather at a face. Its contact angle is only formal."], "work_of_adhesion_J_per_m2": 0.68, "work_to_part_J_per_m2": 0.68, "work_to_part_before_sides_relax_J_per_m2": 1.0, "work_to_part_by_PET_MAD_J_per_m2": 0.66, "given_back_as_sides_relax_J_per_m2": {"film": 0.22, "ceramic": 0.1}, "contact_angle_degrees": 138, "metal_surface_energy_J_per_m2": 2.7, "ceramic_surface_energy_mean_of_both_faces_J_per_m2": 1.05, "first_layer_above_highest_ceramic_atom_angstrom": 2.41, "first_layer_to_nearest_ceramic_atom": {"Al–F": {"least_angstrom": 1.89, "mean_angstrom": 2.79, "film_atoms": 3, "film_atoms_near_the_least": 1, "near_means_within_angstrom": 0.35}, "Al–Li": {"least_angstrom": 2.9, "mean_angstrom": 2.93, "film_atoms": 3, "film_atoms_near_the_least": 3, "near_means_within_angstrom": 0.35}, "Ru–F": {"least_angstrom": 2.69, "mean_angstrom": 2.98, "film_atoms": 3, "film_atoms_near_the_least": 2, "near_means_within_angstrom": 0.35}, "Ru–Li": {"least_angstrom": 2.96, "mean_angstrom": 2.99, "film_atoms": 3, "film_atoms_near_the_least": 3, "near_means_within_angstrom": 0.35}}, "in_the_top_angstrom_of_a_cell_of_the_bare_face": "1 F and 1 Li", "area_angstrom2": 33.5, "film_principal_strains": [-0.0563, -0.0563], "angle_as_laid_between_film_shortest_in_plane_bond_and_face_shortest_repeat_degrees": 15.8, "k_mesh": [5, 4, 1], "electron_barrier_with_HSE06_edges_eV": 5.57, "ceramic_HSE06_gap_on_its_mesh_eV": 11.8, "barrier_range_over_the_middle_atoms_eV": 0.23, "barrier_definition": "The bulk's HSE06 conduction edge, lined up on the electrostatic potential at the slab's middle atoms, less the slab's r²SCAN+rVV10 Fermi level. The range is the span of those atoms' line-ups. That span is between single sites of a thin, relaxed slab, and isn't the mean's error. In 173 test designs the innermost atoms alone moved the mean by at most about 0.25 eV.", "bulk_HSE06_and_r2SCAN_edges_seconds_on_16_CPUs": 9, "crystals": ["RuAl is indexed in Pm-3m, with a = 2.977 Å, as DFT relaxed it. It started from the Crystallography Open Database's entry 1527371, which PET-MAD relaxed first."], "structure_relaxed_by_PET_MAD": {"cell_angstrom": [[2.81, 3.973, 0.0], [-5.619, 3.973, 0.0], [0.0, 0.0, 26.938]], "elements": ["F", "F", "F", "Li", "Li", "Li", "F", "F", "F", "Li", "Li", "Li", "F", "F", "F", "Li", "Li", "Li", "F", "F", "F", "Li", "Li", "Li", "F", "F", "F", "Li", "Li", "Li", "F", "F", "F", "Li", "Li", "Li", "Al", "Al", "Al", "Ru", "Ru", "Ru", "Al", "Al", "Al", "Ru", "Ru", "Ru", "Al", "Al", "Al", "Ru", "Ru", "Ru", "Al", "Al", "Al", "Ru", "Ru", "Ru"], "positions_angstrom": [[-2.813, 5.961, 5.5], [-0.003, 1.988, 5.5], [-0.003, 5.961, 5.5], [-2.81, 3.967, 5.62], [-2.81, 7.94, 5.62], [-0.001, 3.967, 5.62], [-1.407, 3.974, 6.854], [-4.217, 3.974, 6.854], [1.402, 3.974, 6.854], [-1.409, 5.958, 6.802], [1.401, 1.984, 6.802], [-1.409, 1.984, 6.802], [-2.81, 5.96, 8.314], [-0.0, 1.987, 8.314], [-2.81, 1.987, 8.314], [-2.81, 3.973, 8.314], [0.0, 0.0, 8.314], [-0.0, 3.973, 8.314], [-1.411, 3.967, 9.733], [-4.214, 3.974, 9.744], [1.412, 3.982, 9.734], [-1.407, 5.958, 9.659], [1.406, 1.989, 9.659], [-1.405, 1.987, 9.653], [-2.808, 5.963, 11.176], [0.035, 2.007, 11.18], [-0.032, 5.943, 11.18], [-2.809, 3.928, 11.14], [2.81, 4.018, 11.141], [0.002, 3.974, 11.156], [-1.429, 3.89, 12.508], [-4.21, 3.982, 12.56], [1.435, 4.06, 12.512], [-1.452, 5.768, 12.427], [-4.166, 6.149, 12.424], [-1.401, 1.989, 12.457], [-0.426, 5.345, 15.077], [-4.207, 3.978, 14.427], [0.448, 2.618, 15.076], [-0.92, 0.623, 14.908], [-1.87, 3.371, 14.907], [-2.799, 5.965, 15.065], [-1.393, 1.994, 17.103], [-2.316, 4.64, 17.166], [-3.279, 7.294, 17.163], [0.012, 3.981, 17.188], [-3.734, 2.685, 17.148], [-4.671, 5.278, 17.147], [-0.454, 5.304, 19.332], [-4.2, 3.98, 19.332], [0.482, 2.656, 19.332], [-0.923, 0.669, 19.332], [-1.859, 3.318, 19.332], [-2.796, 5.966, 19.332], [-1.391, 1.993, 21.438], [-2.327, 4.642, 21.438], [-3.264, 7.291, 21.438], [0.014, 3.98, 21.438], [-3.732, 2.655, 21.438], [-4.669, 5.304, 21.438]]}, "structure_relaxed_by_DFT": {"cell_angstrom": [[2.81, 3.973, 0.0], [-5.619, 3.973, 0.0], [0.0, 0.0, 26.938]], "elements": ["F", "F", "F", "Li", "Li", "Li", "F", "F", "F", "Li", "Li", "Li", "F", "F", "F", "Li", "Li", "Li", "F", "F", "F", "Li", "Li", "Li", "F", "F", "F", "Li", "Li", "Li", "F", "F", "F", "Li", "Li", "Li", "Al", "Al", "Al", "Ru", "Ru", "Ru", "Al", "Al", "Al", "Ru", "Ru", "Ru", "Al", "Al", "Al", "Ru", "Ru", "Ru", "Al", "Al", "Al", "Ru", "Ru", "Ru"], "positions_angstrom": [[-2.813, 5.961, 5.5], [-0.003, 1.988, 5.5], [-0.003, 5.961, 5.5], [-2.81, 3.967, 5.62], [-2.81, 7.94, 5.62], [-0.001, 3.967, 5.62], [-1.407, 3.974, 6.854], [-4.217, 3.974, 6.854], [1.402, 3.974, 6.854], [-1.409, 5.958, 6.802], [1.401, 1.984, 6.802], [-1.409, 1.984, 6.802], [-2.81, 5.96, 8.314], [0.0, 1.987, 8.314], [-2.81, 1.987, 8.314], [-2.81, 3.973, 8.314], [0.0, 0.0, 8.314], [0.0, 3.973, 8.314], [-1.412, 3.966, 9.674], [-4.214, 3.973, 9.713], [1.413, 3.98, 9.673], [-1.409, 5.952, 9.669], [1.409, 1.995, 9.668], [-1.404, 1.986, 9.666], [-2.808, 5.96, 11.136], [0.045, 1.999, 11.112], [-0.044, 5.947, 11.114], [-2.821, 3.932, 11.126], [2.824, 4.014, 11.126], [-0.0, 3.973, 11.114], [-1.419, 3.877, 12.389], [-4.211, 3.977, 12.557], [1.423, 4.067, 12.386], [-1.444, 5.745, 12.418], [-4.174, 6.172, 12.415], [-1.403, 1.985, 12.408], [-0.431, 5.334, 15.108], [-4.204, 3.978, 14.451], [0.453, 2.627, 15.107], [-0.906, 0.625, 14.991], [-1.88, 3.362, 14.986], [-2.8, 5.965, 15.142], [-1.394, 1.994, 17.194], [-2.309, 4.644, 17.268], [-3.288, 7.289, 17.269], [0.011, 3.98, 17.236], [-3.74, 2.693, 17.192], [-4.667, 5.268, 17.192], [-0.458, 5.305, 19.392], [-4.204, 3.981, 19.392], [0.479, 2.656, 19.392], [-0.926, 0.67, 19.392], [-1.862, 3.318, 19.392], [-2.799, 5.967, 19.392], [-1.394, 1.994, 21.497], [-2.33, 4.643, 21.497], [-3.267, 7.292, 21.497], [0.011, 3.98, 21.497], [-3.735, 2.656, 21.497], [-4.672, 5.305, 21.497]]}, "run_times": ["search of a film's placings with PET-MAD (60 atoms): 54 s on 16 vCPUs (AMD EPYC).", "r²SCAN+rVV10 relaxation of a slab, 5 runs (24 to 60 atoms): 31 to 111 s each on 16 vCPUs (AMD EPYC).", "r²SCAN+rVV10 levels of a slab (60 atoms): 17 s on 16 vCPUs (AMD EPYC)."]}